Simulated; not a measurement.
{"formula": "Ca6Zn5Al", "space_group": "Cmmm", "property": "Bader charges", "method": {"name": "r²SCAN, with Bader's analysis of the density", "program": "our DFT code", "known_error": "In our tests on over 100 crystals, our DFT code's and VASP's mean charges of an element differed by 0.01 e in the median, and by about 0.3 e at most, in perchlorates, where our DFT code's match a calculation with all the electrons."}, "notes": ["Sites are numbered by element in the order of the structure's list, and are given only where an element's atoms differ by 0.05 e or more.", "A Bader charge is not an oxidation state: in a salt it's usually smaller, and in an alloy it also counts how the atoms share the space.", "Our own script averages the atoms' charges, and gives any maximum of the density on a bond between two like atoms of a non-metal or metalloid to those atoms.", "Electrons between the atoms, as in an electride, count as an atom's unless the density has a maximum there."], "structure": {"cell": {"a": 5.145, "b": 15.514, "c": 7.413}, "sites": [["Ca", "4k", 0, 0, 0.2433], ["Ca", "8n", 0, 0.3316, 0.2482], ["Zn", "2b", 0.5, 0, 0], ["Zn", "4i", 0, 0.1675, 0], ["Zn", "4j", 0, 0.1584, 0.5], ["Al", "2c", 0.5, 0, 0.5]], "relaxed_in": "r²SCAN", "starting_structure": "a calculated one from the Alexandria database"}, "values": {"mean_charges_e": {"Ca": 1.29, "Zn": -1.26, "Al": -1.44}, "charges_of_unlike_sites_e": {"Zn1": -1.21, "Zn2": -1.32, "Zn3": -1.22}, "mean_basin_volumes_Å3": {"Ca": 15.4, "Zn": 33.2, "Al": 37.3}}, "ground_state": {"method": "r²SCAN", "program": "our DFT code", "energy_above_hull_meV_per_atom": 33, "magnetic_order": "none"}, "run_times": {"this_property": ["Our DFT code, r²SCAN single point with Bader charges (12 atoms, 320 k-points): 14 s on 16 vCPUs (AMD EPYC)."]}}